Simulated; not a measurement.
{"formula": "Ca6Mg2O", "space_group": "Fm-3m", "property": "electron–phonon coupling and superconductivity", "method": {"name": "Harmonic phonons and their coupling to the electrons by linear response in r²SCAN, without spin–orbit coupling, and then the isotropic Eliashberg equations, with an assumed μ* of 0.13, the conventional value (arXiv:cond-mat/9604124), which we take at the phonons' root mean square energy", "program": "dft", "known_error": "In our tests on 39 superconductors it gave 0.3 to 5.5 times the measured transition temperature, and typically 1.3 times, on 20 its λ was typically 1.5 times the value inferred from experiment, and a few metals that hardly superconduct, or don't, got transitions of up to 12 K."}, "notes": ["The mesh of phonons stands for a supercell 14 Å wide. The electrons' smearing of 0.4 eV, with which the phonons were calculated, can hide a weak charge-density wave. For the sums over the Fermi surface, the phonons and their coupling were interpolated onto a much denser mesh.", "A transition temperature of zero means that none was found down to 0.1 K."], "caution": "Some of these results are doubtful; see the notes after them.", "values": {"electron_phonon_coupling_lambda": 0.31, "lambda_by_the_element_that_moves": {"Ca": 0.21, "Mg": 0.08, "O": 0.02}, "three_lowest_branches_share_of_lambda_percent": 22, "most_strongly_coupled_share_of_the_zone_that_gives_half_of_lambda_percent": 47, "superconducting_temperature_K": 0.0, "superconducting_temperature_at_other_mu_star_K": {"0.10": 0, "0.16": 0}, "superconducting_temperature_anisotropic_K": 0.0, "sommerfeld_coefficient_with_phonon_enhancement_mJ_per_K2_per_mol_of_formula_units": 28, "states_of_both_spins_at_fermi_level_per_eV_per_atom": 1.0, "plasma_energy_eV": 3.0, "root_mean_square_fermi_speed_1e6_m_per_s": 0.32, "coupling_weighted_logarithmic_mean_phonon_energy_meV": 15, "coupling_weighted_root_mean_square_phonon_energy_meV": 18, "lambda_times_mean_square_phonon_energy_meV2": 100, "phonon_energy_below_which_half_of_lambda_lies_meV": 18, "highest_phonon_energy_meV": 32}, "structure": {"cell": {"a": 10.242}, "sites": [["Ca", "24e", 0.2403, 0, 0], ["Mg", "8c", 0.25, 0.25, 0.25], ["O", "4a", 0, 0, 0]], "relaxed_in": "r²SCAN", "starting_structure": "a calculated one from the Alexandria database"}, "ground_state": {"method": "r²SCAN", "program": "dft", "energy_above_hull_meV_per_atom": 68, "magnetic_order": "none"}, "notes_on_the_results": {"notes": ["The density of states is averaged over much less than 0.1 eV, and a mean over that range differs from it.", "With an eighth of the points on the mesh for the Fermi surface, λ comes out 2% lower. The density of states on the mesh for the Fermi surface is 10% above the converged one, so λ is probably about as much too high. The figure that is given for the states at the Fermi level is the converged one, and not the mesh's. There were 4 runs, in which the phonons' mesh, the k-points and the Fermi surface's mesh stood for supercells of the following widths. The run at 14, 29 and 87 Å gave this result. At 14, 29 and 116 Å, the Fermi surface wasn't well resolved, and λ was 0.31. At 14, 29 and 159 Å, the same happened. At 14, 29 and 217 Å, the same happened. No larger mesh was tried, by our limits on a calculation's memory and time. The phonons' own mesh wasn't refined.", "The Fermi level lies on a narrow peak, where the density of states is 31% above its mean over about 0.2 eV either way. The smeared phonons don't feel that peak, and scattering would wash it out, so λ may be too high."]}, "run_times": {"this_property": ["r²SCAN single point (9 atoms, 4×4×4 k-mesh): 6 s on 4 vCPUs (Intel Xeon 6975P-C).", "r²SCAN relaxation (9 atoms, 5×5×5 k-mesh, 2 steps): 3 s on 16 vCPUs (AMD EPYC).", "r²SCAN relaxation (9 atoms, 7×7×7 k-mesh, 2 steps): 15 s on 4 vCPUs (Intel Xeon Platinum 8375C).", "r²SCAN DFPT electron–phonon coupling with its ground state, Boltzmann resistivity and Eliashberg equations, 2 runs (9 atoms, 4×4×4 k-mesh, 2×2×2 q-mesh): 5.6 min (12×12×12 fine k- and q-mesh) and 10 min (16×16×16 fine k- and q-mesh) on 16 vCPUs.", "r²SCAN DFPT electron–phonon coupling with its ground state, Boltzmann resistivity and Eliashberg equations, 2 runs (9 atoms, 4×4×4 k-mesh, 2×2×2 q-mesh): 3.7 min (22×22×22 fine k- and q-mesh) and 4.6 min (30×30×30 fine k- and q-mesh) on 60 vCPUs (AMD EPYC).", "Together these used 12 vCPU-hours."]}}